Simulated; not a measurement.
{"molecule": "IrF3Cl", "what": "The cross section and rate for the ionisation of chlorotrifluoroiridium by electrons, with its polarisability, in the gas", "formula": "ClF3Ir", "about": "Each species is calculated as one molecule in vacuum, in its lowest form found. Molecules are chosen to fill series, and some have never been made.", "series": ["The ions of MF3Cl, in the gas", "The ions of IrF3X, in the gas", "The ions of IrFₙCl, in the gas", "The ions of IrF₄₋ₙClₙ, in the gas"], "method": {"structure": "The lowest form found of the neutral, a quartet, from starts that the learned potential OrbMol-v2 proposed. It was relaxed in ωB97X-D3(BJ), in PySCF.", "cross_section": "The binary-encounter-Bethe (BEB) model of Kim and Rudd (Phys. Rev. A 50, 3954), a formula with no fitted constant, on the binding and kinetic energies of Hartree–Fock orbitals from PySCF 2.15.1. Those are in def2-TZVP. The level with the largest share (89%) of the orbital that ωB97X-D3(BJ)'s ion lacks is moved to ωB97M-V's vertical ionisation energy, as is any that lies above that, and the others keep Hartree–Fock's energies, which are often too deep. The rates depend strongly on those levels, so they're rougher than the peak. It's the total over all the ions that a collision gives, but leaves out excitation followed by autoionisation. Orbitals of like energies are listed together. Atoms beyond Ne have that basis uncontracted, and SBKJC core potentials, after Huo and Kim (Chem. Phys. Lett. 319, 576). Ionisation from those cores is left out.", "on_G₀W₀'s_levels": "The same sum, on ωB97X-D3(BJ)'s orbitals in that basis, with their binding energies from PySCF's G₀W₀ (density-fitted, by analytic continuation), and with no level moved. Each estimates a band of the photoelectron spectrum, without spin–orbit coupling, though beyond about 20 eV a real band often breaks up into satellites. Levels that DFT puts deeper than 40 eV only keep DFT's energies, and are marked so. A level's make-up is Löwdin's, in the free atoms' orbitals. Each spin has levels of its own, which only roughly stand for the ion's multiplets.", "dipole_and_polarisability": "ωB97M-V without its VV10 term, in PySCF, with all electrons in x2c-TZVPPall and diffuse functions. The polarisability is the electronic part alone, from the dipole in small static fields."}, "checks_against_measurements": ["On 1 measured peak cross section of a transition metal's compound, BEB on Hartree–Fock's levels is off by 0.30 Å² (2.0%), but that is too few to judge. BEB on G₀W₀'s levels is off by 9.7%.", "The rates, and the cross sections away from the peak, aren't checked.", "On 23 measured first photoelectron bands of transition metals' compounds (mostly closed shells), G₀W₀ is off by a mean of 0.25 eV (2.6%) and at most 0.7 eV, which passes the limit of 5% that was set beforehand. Their deeper levels aren't checked.", "On 16 measured polarisabilities (of hydrides, halides, three metallocenes and OsO4), ωB97M-V is off by a mean of 0.31 Å³ (3.6%), which passes the limit of 6% that was set beforehand, as do its trends. It had no case like this one, so this counts as unchecked."], "vertical_ionisation_energy_eV": {"ωB97M-V": 12.01, "PBE0-D3(BJ)": 11.69, "r²SCAN-D4": 11.47, "B2GP-PLYP-D3(BJ)": 11.98, "CCSD(T)": 11.91}, "Hartree–Fock_orbitals_[binding_eV,kinetic_eV,electrons]": [[13.8, 32.2, 3], [14.0, 26.8, 1], [14.6, 50.8, 1, "moved to the ionisation energy"], [15.5, 40.8, 1], [15.7, 50.6, 1], [16.4, 65.3, 1], [16.4, 87.8, 2], [17.0, 87.2, 1], [17.4, 79.0, 2], [17.7, 88.9, 1], [17.9, 76.9, 2], [18.3, 84.4, 2], [18.4, 74.9, 1], [19.1, 83.1, 2], [19.7, 69.6, 1], [20.2, 70.1, 1], [21.0, 66.1, 2], [21.4, 77.3, 1], [21.8, 67.3, 1], [22.0, 75.4, 1], [22.9, 63.5, 1], [31.0, 16.7, 2], [43.1, 105.9, 5], [44.0, 103.3, 1], [70.4, 61.3, 3], [76.4, 60.8, 3], [119.1, 46.6, 1], [123.5, 45.8, 1], [716.1, 1013.4, 6]], "BEB_cross_section_Å²": {"15 eV": 0.236, "20 eV": 1.47, "30 eV": 4.44, "50 eV": 7.58, "70 eV": 8.78, "100 eV": 9.24, "200 eV": 8.24, "500 eV": 5.33, "1000 eV": 3.37}, "its_peak": {"eV": 104, "Å²": 9.24}, "BEB_rate_coefficient_for_Maxwellian_electrons_m³_per_s": {"kT = 2 eV": {"value": 3.9e-17, "with_the_methods'_highest_and_lowest_ionisation_energies": [3.9e-17, 4.4e-17]}, "kT = 3 eV": {"value": 5.5e-16, "with_the_methods'_highest_and_lowest_ionisation_energies": [5.5e-16, 5.8e-16]}, "kT = 5 eV": {"value": 5.6e-15, "with_the_methods'_highest_and_lowest_ionisation_energies": [5.6e-15, 5.8e-15]}, "kT = 10 eV": {"value": 4.2e-14, "with_the_methods'_highest_and_lowest_ionisation_energies": [4.2e-14, 4.3e-14]}}, "on_G₀W₀'s_levels": {"G₀W₀_levels_[binding_eV,kinetic_eV,electrons,make-up]": [[11.9, 52.7, 1, "71% Ir 5d"], [12.1, 58.7, 1, "48% Cl 3p, 31% Ir 5d"], [12.2, 51.9, 1, "57% Cl 3p, 30% Ir 5d"], [12.7, 87.8, 1, "51% Ir 5d, 49% F 2p"], [12.8, 38.9, 1, "79% Cl 3p"], [13.0, 53.7, 1, "68% Ir 5d"], [13.1, 39.9, 1, "68% Cl 3p, 23% F 2p"], [13.6, 62.8, 1, "44% F 2p, 42% Cl 3p"], [14.3, 61.3, 2, "50% F 2p, 40% Cl 3p"], [14.4, 87.6, 1, "96% F 2p"], [14.5, 56.9, 1, "51% Cl 3p, 43% F 2p"], [15.0, 77.2, 1, "90% F 2p"], [15.1, 89.7, 1, "97% F 2p"], [15.4, 70.7, 2, "76% F 2p"], [16.0, 72.2, 1, "75% F 2p, 25% Ir 5d"], [16.1, 83.7, 4, "94% F 2p"], [16.8, 64.4, 1, "52% Ir 5d, 43% F 2p"], [17.3, 65.2, 2, "60% F 2p, 24% Ir 5d"], [17.8, 67.2, 2, "52% F 2p, 35% Ir 5d"], [18.5, 61.2, 1, "54% Ir 5d, 42% F 2p"], [18.6, 77.9, 1, "67% F 2p, 24% Ir 5d"], [19.1, 77.0, 1, "62% F 2p, 28% Ir 5d"], [26.4, 16.9, 2, "90% Cl 3s"], [36.4, 107.7, 3, "94% F 2s"], [37.1, 105.8, 3, "90% F 2s"], [63.6, 61.2, 3, "99% Ir 5p", "DFT's"], [65.8, 61.0, 3, "99% Ir 5p", "DFT's"], [108.1, 47.0, 2, "99% Ir 5s", "DFT's"], [674.6, 1012.9, 6, "100% F 1s", "DFT's"]], "BEB_cross_section_Å²": {"12 eV": 0.00275, "15 eV": 0.576, "20 eV": 2.67, "30 eV": 6.31, "50 eV": 9.88, "70 eV": 11.1, "100 eV": 11.5, "200 eV": 10.1, "500 eV": 6.41, "1000 eV": 4.02}, "its_peak": {"eV": 97, "Å²": 11.5}, "BEB_rate_coefficient_for_Maxwellian_electrons_m³_per_s": {"kT = 2 eV": 8.5e-17, "kT = 3 eV": 1e-15, "kT = 5 eV": 9.2e-15, "kT = 10 eV": 6.1e-14}, "agreement": "Its first level, at 11.91 eV, is 2% below ωB97M-V's vertical ionisation energy without its spin–orbit shift. Its peak is 25% above that on Hartree–Fock's levels, and its rate at kT = 3 eV is 89% above theirs."}, "in_ωB97M-V": {"dipole_moment_D": 1.48, "mean_polarisability_Å³": 8.68}, "atoms_in_ωB97X-D3(BJ)_Å": "Ir 0.000 0.000 0.000; F -0.385 -1.061 1.452; F -1.821 0.085 -0.357; F 0.284 1.069 -1.470; Cl 2.139 -0.105 0.412", "run_times": ["ωB97X-D3(BJ) relaxations of a neutral species, with its vibrations, and its single points in four functionals and with spin–orbit coupling, and its ions at that structure, its Hartree–Fock orbitals and its dipole in small fields, in PySCF (5 atoms): 1,314 s on 8 vCPUs (AMD EPYC).", "ωB97X-D3(BJ) single points of a neutral and its cation, with the neutral's Hartree–Fock orbitals and G0W0 levels, in PySCF (5 atoms): 87 s on 4 vCPUs (AMD EPYC)."]}